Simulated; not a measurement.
{"formula": "CdZnTe2", "space_group": "I-42d", "property": "Pockels effect", "method": {"name": "r²SCAN perturbation theory for χ⁽²⁾, the Raman tensors and the Born charges, and r²SCAN+rVV10 finite displacements for the vibrations at Γ, in a clamped cell at 0 K and at low optical frequency", "program": "Our DFT code, with our own scripts for combining those by Veithen, Gonze and Ghosez's formula", "known_error": "In our tests on three crystals whose gaps in r²SCAN are under 1.5 eV, CdSe's r was 0.9 times the measured one, GaAs's 1.4 times, and CuCl's had the wrong sign."}, "notes": ["r is in Voigt's notation, with x, y and z along a, b and c. Symmetry gives the entries that aren't listed, and all change sign in the inverted crystal.", "Each largest value is over all polarisations of the light and directions of the field. The field's sense, which isn't given, is the one that makes r positive, and its parts' signs follow that.", "A field E changes the refractive index n by −n³rE/2.", "The values leave out spin–orbit coupling.", "The remaining notes are on the crystal's structure and ground state.", "Only estimates put some other structures of this formula higher, so one may still be lower. They rest partly on a stored DFT result in VASP's r²SCAN+rVV10, shifted by a fit to the scale of our DFT code's r²SCAN+rVV10, and partly on a structure that a learned potential relaxed, and DFT didn't.", "The gap in r²SCAN+rVV10 is typically 20 to 30% too narrow, by our tests.", "With spin–orbit coupling a gap in r²SCAN+rVV10 is usually too narrow, so it needn't be nearer the real one than the gap without."], "caution": "Some of these results are doubtful; see the notes after them.", "values": {"largest_r_pm_per_V": 5.29, "largest_n3r_pm_per_V": 113, "largest_n3r_over_the_permittivity_along_the_field_pm_per_V": 10.8, "of_the_largest_r": {"light_polarised": "at θ = 55° from z and φ = 45° from x", "field": "at θ = 54° from z and φ = 45° from x", "electrons_part_pm_per_V": 4.78, "ions_part_pm_per_V": 0.51, "clamped_permittivity_along_the_field": 10.5, "vibrations_that_give_most": [{"frequency_cm-1": 55, "part_pm_per_V": 0.11, "kinetic_energy": "38% on Te, 36% on Cd and 26% on Zn"}, {"frequency_cm-1": 135, "part_pm_per_V": 0.1, "kinetic_energy": "64% on Cd, 19% on Zn and 17% on Te"}, {"frequency_cm-1": 181, "part_pm_per_V": 0.08, "kinetic_energy": "54% on Zn and 46% on Te"}]}, "r_pm_per_V": {"r63": -4.62, "r41": -4.56}, "electrons_parts_pm_per_V": {"r63": -4.1, "r41": -4.16}, "ions_parts_pm_per_V": {"r63": -0.53, "r41": -0.39}, "refractive_indices_for_light_polarised": {"across c": 2.783, "along c": 2.761}}, "structure": {"cell": {"a": 6.321, "c": 12.481}, "sites": [["Cd", "4a", 0, 0, 0], ["Zn", "4b", 0, 0, 0.5], ["Te", "8d", 0.2745, 0.25, 0.125]], "relaxed_in": "r²SCAN+rVV10", "starting_structure": "a calculated one from the Materials Project"}, "ground_state": {"method": "r²SCAN+rVV10", "program": "our DFT code", "energy_above_hull_meV_per_atom": 4, "magnetic_order": "none"}, "notes_on_the_results": {"notes": ["The electrons' response keeps r²SCAN's own gap, which is about 1.5 eV on its k-mesh, though a mesh can miss the band edges. The cell is clamped, as above its acoustic resonances, so the part that a piezoelectric strain adds is left out.", "The product n³r is largest for about the same light and field as r.", "The ratio of n³r to the clamped permittivity along the field is largest for about the same light and field as r.", "The k-points, the basis and the real-space grids leave an error of up to about 24% of the largest entry of χ⁽²⁾ or of the Raman tensors. That is the program's own bound, whose part from the k-points was 2 to 25 times the true error in our tests."]}, "run_times": {"this_property": ["Our DFT code, r²SCAN DFPT Raman tensors and χ⁽²⁾ with their ground state, 2 runs (8 atoms): 11 min (4×4×4 k-mesh, 6×6×6 k-mesh for the field's response in a reduced basis) and 71 min (5×5×5 k-mesh, 640-point k-mesh for the field's response in a reduced basis) on 16 vCPUs.", "Our DFT code, r²SCAN+rVV10 finite-difference Γ-point phonons with their ground state (8 atoms, 5×5×5 k-mesh): 5.6 min on 16 vCPUs (AMD EPYC).", "Our DFT code, r²SCAN DFPT permittivity and Born charges with their ground state (8 atoms, 5×5×5 k-mesh, 10×10×10 k-mesh for the field's response in a reduced basis): 6.0 min on 16 vCPUs (AMD EPYC).", "Together these used 25 vCPU-hours."]}}